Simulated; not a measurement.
{"formula": "Y4SnSb2Se", "space_group": "P2/m", "property": "band gap", "method": {"name": "HSE06, without phonons or spin–orbit coupling, but for the values that name the coupling", "program": "dft", "known_error": "In our tests HSE06 closed several narrow gaps, of up to 0.3 eV, and an optical one of 0.75 eV. A zero can also be false where the real crystal has a lower symmetry."}, "notes": ["The calculation keeps the crystal's symmetry, so it could miss a gap that needs orbitals or charges to order, or atoms to pair."], "structure": {"cell": {"a": 7.46, "b": 4.302, "c": 7.473, "beta": 109.31}, "sites": [["Y", "2m", 0.2451, 0, 0.7492], ["Y", "2n", 0.2454, 0.5, 0.2511], ["Sn", "1a", 0, 0, 0], ["Sb", "1e", 0.5, 0.5, 0], ["Sb", "1g", 0.5, 0, 0.5], ["Se", "1f", 0, 0.5, 0.5]], "relaxed_in": "r²SCAN+rVV10", "starting_structure": "a calculated one from the Alexandria database"}, "values": {"band_gap_eV": 0.0, "band_gap_with_spin_orbit_eV": 0.0}, "ground_state": {"method": "r²SCAN+rVV10", "program": "dft", "energy_above_hull_meV_per_atom": 21, "band_gap_eV": 0.0, "band_gap_with_spin_orbit_eV": 0.0, "magnetic_order": "none"}, "notes_on_the_results": {"notes": ["When HSE06 is made self-consistent with spin–orbit coupling, there is still no gap."]}, "run_times": {"this_property": ["HSE06 single point with band energies (8 atoms, 80 k-points, bands at 7 k-points): 33 s on 16 vCPUs (AMD EPYC).", "r²SCAN+SOC single point with band energies (8 atoms, 120 k-points, with a search for the band edges over many further k-points): 15 s on 16 vCPUs (AMD EPYC).", "HSE06+SOC single point with band energies (8 atoms, 80 k-points, bands at 1 k-point): 2.0 min on 32 vCPUs (AMD EPYC).", "r²SCAN single point (8 atoms, 48 k-points): 10 s on 4 vCPUs (AMD EPYC).", "r²SCAN single point (8 atoms, 384 k-points): 11 s on 16 vCPUs (AMD EPYC).", "r²SCAN single point with band energies (8 atoms, 224 k-points, bands at 311 k-points): 12 s on 16 vCPUs (AMD EPYC).", "Together these used 84 vCPU-minutes."]}}